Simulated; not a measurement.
{"formula": "NdPt5", "space_group": "P6/mmm", "property": "electron–phonon coupling and superconductivity", "method": {"name": "Harmonic phonons and their coupling to the electrons by linear response in r²SCAN, without spin–orbit coupling, and then the isotropic Eliashberg equations, with an assumed μ* of 0.13, the conventional value (arXiv:cond-mat/9604124), which we take at the phonons' root mean square energy", "program": "our DFT code", "known_error": "In our tests on 39 superconductors it gave 0.3 to 5.5 times the measured transition temperature, and typically 1.3 times, on 20 its λ was typically 1.5 times the value inferred from experiment, and a few metals that hardly superconduct, or don't, got transitions of up to 12 K, but no crystal in those tests has 4f moments."}, "notes": ["The mesh of phonons stands for a supercell 13 Å wide. The electrons' smearing of 0.4 eV, with which the phonons were calculated, can hide a weak charge-density wave. For the sums over the Fermi surface, the phonons and their coupling were interpolated onto a much denser mesh.", "The 4f moments of Nd, which would break the pairs and could remove any transition, are left out. Spin–orbit coupling is left out, which may matter with Pt.", "Our own script gets the gap at 0 K, which is Δ and not 2Δ, from the isotropic transition by Mitrović's fit, the coherence length from that gap, and the penetration depth from λ and the plasma energy, as means over directions for a crystal without defects.", "The remaining notes are on the crystal's structure and ground state.", "Nd is calculated as trivalent, with its 4f electrons held in the core, so their moment and levels are left out. Its PAW file is pslibrary's, regenerated with an added f projector that was set by agreement with VASP.", "The ground state's values with spin–orbit coupling are our DFT code's without it, plus the changes that VASP finds in r²SCAN, since our DFT code can't add it with our PAW files that hold 4f electrons in the core."], "caution": "Some of these results are doubtful; see the notes after them.", "structure": {"cell": {"a": 5.375, "c": 4.415}, "sites": [["Nd", "1a", 0, 0, 0], ["Pt", "2c", "1/3", "2/3", 0], ["Pt", "3g", 0.5, 0, 0.5]], "relaxed_in": "r²SCAN", "starting_structure": "a measured one from the Crystallography Open Database"}, "values": {"electron_phonon_coupling_lambda": 0.51, "lambda_by_the_element_that_moves": {"Nd": 0.07, "Pt": 0.44}, "three_lowest_branches_share_of_lambda_percent": 35, "most_strongly_coupled_share_of_the_zone_that_gives_half_of_lambda_percent": 46, "superconducting_temperature_without_4f_moments_K": 0.7, "superconducting_temperature_at_other_mu_star_without_4f_moments_K": {"0.10": 1.2, "0.16": 0.36}, "superconducting_temperature_anisotropic_without_4f_moments_K": 0.88, "superconducting_temperature_by_mcmillans_formula_without_4f_moments_K": 0.8, "superconducting_temperature_by_allen_and_dynes_formula_without_4f_moments_K": 0.82, "superconducting_gap_without_4f_moments_meV": 0.11, "london_penetration_depth_without_4f_moments_nm": 46, "coherence_length_without_4f_moments_nm": 720, "sommerfeld_coefficient_with_phonon_enhancement_mJ_per_K2_per_mol_of_formula_units": 14, "states_of_both_spins_at_fermi_level_per_eV_per_atom": 0.64, "plasma_energy_eV": 5.2, "root_mean_square_fermi_speed_1e6_m_per_s": 0.55, "coupling_weighted_logarithmic_mean_phonon_energy_meV": 8.9, "coupling_weighted_root_mean_square_phonon_energy_meV": 11, "lambda_times_mean_square_phonon_energy_meV2": 65, "phonon_energy_below_which_half_of_lambda_lies_meV": 8.7, "highest_phonon_energy_meV": 30}, "ground_state": {"method": "r²SCAN", "program": "our DFT code", "energy_above_hull_meV_per_atom": 0, "magnetic_order_without_4f_moments": "none"}, "notes_on_the_results": {"notes": ["The anisotropic transition temperature is from equations that let the gap vary over the Fermi surface, and follow the density of states away from the Fermi level. At a quarter of that temperature, the middle 90% of the states at the Fermi level have gaps of 0.082 to 0.167 meV, a spread of 70% of their mean. With a transition under 1 K, that spread is unsure, and isn't among the values.", "With an eighth of the points on the mesh for the Fermi surface, λ comes out 1% lower, and the transition within 0.1 K. The full mesh's density of states is within 3% of the converged one. The phonons' own mesh wasn't refined. The phonons were calculated directly at none of the wavevectors that would double the primitive cell, so an instability there could be missed."]}, "run_times": {"this_property": ["Our DFT code, r²SCAN single point, 2 runs (6 atoms): 5 s (5×5×5 k-mesh) and 10 s (891 k-points) on 4 vCPUs (AMD EPYC).", "Our DFT code, r²SCAN relaxation (6 atoms, 441 k-points, 2 steps): 9 s on 4 vCPUs (AMD EPYC).", "Our DFT code, r²SCAN DFPT electron–phonon coupling with its ground state, Boltzmann resistivity and Eliashberg equations (6 atoms, 9×9×9 k-mesh, 3×3×3 q-mesh, 20×20×20 fine k- and q-mesh): 6.6 min on 60 vCPUs (Intel Xeon).", "Together these used 6.7 vCPU-hours."]}}